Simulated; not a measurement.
{"formula": "Cs4CaSn3Cl12", "space_group": "Im-3m", "property": "effective masses", "method": {"name": "r²SCAN+rVV10 without spin–orbit coupling or phonons, as the bare bands' conductivity masses, averaged over each edge's carriers at 300 K", "program": "The DFT code and BoltzTraP2 26.3.1", "known_error": "In our tests against HSE06 with spin–orbit coupling, r²SCAN's mean masses were 8% off for the electrons of 12 semiconductors and 13% off for the holes of nine, which were mostly too light."}, "notes": ["The distance to the next band is the least at one k-point, among the states within 0.1 eV of the edge.", "Spin–orbit coupling on its heavy atoms can change the masses markedly.", "The calculated cell is nearly 4 copies of a smaller one. That folds the bands, so the next band can be the same one, brought from another wavevector.", "The remaining notes are on the crystal's structure and ground state.", "The gap of a halide in r²SCAN+rVV10 is typically 25 to 35% too narrow, by our tests.", "With spin–orbit coupling a gap in r²SCAN+rVV10 is usually too narrow, so it needn't be nearer the real one than the gap without."], "values": {"electron_mass_mₑ": 0.38, "electron_density_of_states_mass_mₑ": 1.4, "effective_density_of_conduction_states_at_300_K_per_cm3": 4.3e+19, "distance_to_the_next_conduction_band_eV": 0.0, "hole_mass_mₑ": 0.26, "hole_density_of_states_mass_mₑ": 0.25, "effective_density_of_valence_states_at_300_K_per_cm3": 3.1e+18, "distance_to_the_next_valence_band_eV": 1.64}, "structure": {"cell": {"a": 10.986}, "sites": [["Cs", "8c", 0.25, 0.25, 0.25], ["Ca", "2a", 0, 0, 0], ["Sn", "6b", 0, 0.5, 0.5], ["Cl", "12d", 0.25, 0, 0.5], ["Cl", "12e", 0.2454, 0, 0]], "relaxed_in": "r²SCAN+rVV10", "starting_structure": "a calculated one from the Alexandria database"}, "ground_state": {"method": "r²SCAN+rVV10", "program": "dft", "energy_above_hull_meV_per_atom": 30, "magnetic_order": "none"}, "notes_on_the_results": {"notes": ["Three bands meet at the conduction bottom, to within 5 meV."]}, "run_times": {"this_property": ["r²SCAN+rVV10 single point with band energies, 6 runs (20 atoms, 3×3×3 k-mesh): from 11 s (bands at 10 k-points) to 97 s (bands at 320 k-points) on 16 vCPUs (Intel Xeon), summing to 4.8 min.", "r²SCAN+rVV10 single point with band energies (20 atoms, 3×3×3 k-mesh, bands at 1 k-point): 16 s on 4 vCPUs (Intel Xeon).", "BoltzTraP2, band interpolation and Boltzmann transport (20 atoms, 4 bands, 457 irreducible k-points): 6 s on 4 vCPUs (AMD EPYC).", "Together these used 79 vCPU-minutes."]}}